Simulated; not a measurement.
{"formula": "UPdSi", "space_group": "Pnma", "property": "Bader charges", "method": {"name": "r²SCAN, with Bader's analysis of the density", "program": "our DFT code", "known_error": "In our tests on over 100 crystals, our DFT code's and VASP's mean charges of an element differed by 0.01 e in the median, and by about 0.3 e at most, in perchlorates, where our DFT code's match a calculation with all the electrons."}, "notes": ["A Bader charge is not an oxidation state: in a salt it's usually smaller, and in an alloy it also counts how the atoms share the space.", "Our own script averages the atoms' charges, and gives any maximum of the density on a bond between two like atoms of a non-metal or metalloid to those atoms.", "Electrons between the atoms, as in an electride, count as an atom's unless the density has a maximum there.", "The values leave out spin–orbit coupling.", "The remaining notes are on the crystal's structure and ground state.", "A partly filled 5f shell has several states in r²SCAN, and a calculation can end in one that is up to 0.1 eV per atom above the lowest, with another gap and another ranking of the magnetic orders. In our tests, r²SCAN's volumes for metals with moments on uranium ran from 4% too small to 7% too large.", "DFT can miss strong correlation in the 5f bands of uranium, so the real states at the Fermi level may be quite different.", "r²SCAN can give a metal moments that are too large, or that the real one lacks, and can choose the wrong order."], "caution": "The crystal's structure or ground state is in some doubt; see the notes after the results.", "values": {"mean_charges_e": {"U": 1.47, "Pd": -0.97, "Si": -0.49}, "mean_basin_volumes_Å3": {"U": 20.8, "Pd": 19.3, "Si": 17.4}}, "structure": {"cell": {"a": 7.18, "b": 4.335, "c": 7.399}, "sites": [["U", "4c", -0.0091, 0.25, 0.1966], ["Pd", "4c", 0.1799, 0.25, 0.579], ["Si", "4c", 0.2971, 0.25, 0.9023]], "relaxed_in": "r²SCAN", "starting_structure": "a calculated one from the Materials Project"}, "ground_state": {"method": "r²SCAN", "program": "our DFT code", "energy_above_hull_meV_per_atom": 0, "magnetic_order": "antiferromagnetic"}, "notes_on_the_results": {"notes": ["The remaining notes are on the crystal's structure and ground state.", "The ground state's moments on uranium are the spins alone, without the orbital moments that spin–orbit coupling brings. The real moments on uranium, and their order, may be quite different, and in many such metals they vanish.", "In its magnetic order, a distortion shifts atoms by up to 0.02 Å, which is averaged out in the structure that is given."]}, "run_times": {"this_property": ["Our DFT code, r²SCAN single point with Bader charges (24 atoms, 192 k-points, spin-polarised): 4.1 min on 16 vCPUs (AMD EPYC)."]}}